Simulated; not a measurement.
{"formula": "Si3N4", "space_group": "Fd-3m", "property": "relaxed structure and ground state", "method": {"name": "vdW-DF2", "program": "VASP 6.6.1", "in_general": "The crystal is relaxed with density functional theory in VASP, a plane-wave PAW code, using vdW-DF2, a nonlocal van der Waals functional, with spin. DFT starts from a learned potential's guess (PET-MAD or PET-OMat) where that lies near the starting structure, and from the starting structure too where the guess goes far. A few collinear magnetic orders are tried wherever a moment survives, and the relaxation keeps the starting symmetry unless such an order lowers it. All this is at 0 K, for perfectly ordered crystals, without zero-point energy, spin–orbit coupling or a Hubbard U. VASP gives the energies, forces and stresses, and our own optimiser moves the atoms and the cell, with the stress corrected for the finite cutoff."}, "structure": {"origin_choice": 2, "cell": {"a": 7.881}, "sites": [["Si", "8a", 0.125, 0.125, 0.125], ["Si", "16d", 0.5, 0.5, 0.5], ["N", "32e", 0.2576, 0.2576, 0.2576]], "relaxed_in": "vdW-DF2", "starting_structure": "a calculated one from the Open Quantum Materials Database", "before_relaxation": {"space_group": "Fd-3m", "origin_choice": 2, "cell": {"a": 7.747}, "sites": [["Si", "8a", 0.125, 0.125, 0.125], ["Si", "16d", 0.5, 0.5, 0.5], ["N", "32e", 0.2574, 0.2574, 0.2574]]}}, "values": {"volume_Å3_per_atom": 8.74, "density_g_per_cm3": 3.81, "formation_energy_eV_per_atom": -0.704, "band_gap_eV": 3.46, "least_direct_gap_eV": 3.53, "magnetic_order": "none"}, "notes_on_the_results": {"notes": ["Relaxed Si₃N₄: space group Fd-3m, 14 atoms in the primitive cell, 8.74 Å³ per atom, 3.81 g/cm³", "Neighbours: Si1 has 4 N at 1.81 Å [SiN₄ tetrahedron]. Si2 has 6 N at 1.91 Å [SiN₆ octahedron, angles 86 to 94°]. N has 4 Si (1 at 1.81 and 3 at 1.91 Å). The shortest Si–Si distance is 2.79 Å.", "Formation energy: −0.704 eV per atom, from Si (space group Fd-3m) and N₂ molecules.", "Magnetism: no moments survive from a start with parallel spins.", "Band gap (vdW-DF2): 3.46 eV, indirect, from a point near k = (0.39, 0.39, 0) to Γ. The least direct gap is 3.53 eV, at Γ. Here k is in the reciprocal axes of the conventional cell."]}, "run_times": {"this_calculation": ["VASP, vdW-DF2 single point, 2 runs (14 atoms): 20 s (4×4×4 k-mesh, spin-polarised, light settings) and 36 s (6×6×6 k-mesh) on 16 vCPUs (AMD EPYC).", "The learned potential PET-OMat, finite-difference Hessian to precondition DFT's relaxation (14 atoms): 9 s on 4 vCPUs (AMD EPYC).", "VASP, vdW-DF2 relaxation (14 atoms, 4×4×4 k-mesh, 3 steps): 46 s on 16 vCPUs (AMD EPYC).", "VASP, vdW-DF2 single point with band energies (14 atoms, 4×4×4 k-mesh, bands at 44 k-points): 48 s on 16 vCPUs (AMD EPYC).", "Together these used 41 vCPU-minutes."]}}